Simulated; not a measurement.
{"formula": "BaSnO3", "space_group": "Pm-3m", "property": "barrier to an ion's migration", "of": {"ion": "O", "charge": -2, "mechanism": "vacancy", "path": "the easiest"}, "method": {"name": "r²SCAN in a supercell, on paths from nudged elastic bands in the learned potential PET-MAD", "program": "The DFT code, with UPET 0.3.1 and ASE 3.30 for the paths", "known_error": "For doubly charged ions in crystals without moments we have compared only four barriers with measurements, which plain r²SCAN missed by 0.1 to 0.3 eV, three of them too low."}, "notes": ["The barrier is the least energy, above the lowest form of one isolated vacancy, at which the hops that were found join into an endless path. The energy to make the vacancy, its binding to other defects, and zero-point motion are left out.", "The supercell has 80 atoms and repeats every 11.7 Å, with the crystal's lattice held. The vacancy is made by removing O²⁻, against a uniform background charge, so no polaron goes with it.", "The potential's own values, the neighbours at the saddle and the size corrections come from structures that the learned potential PET-MAD relaxed and DFT didn't. The potential was trained on r²SCAN, and has no notion of charge.", "Each energy has its own size correction, for the strain between the defect and its periodic copies, which the potential finds in a cell of 320 atoms. By a sum over point charges, the charge's interaction with its copies makes the barrier too high by about 0.4 eV divided by the static permittivity, which wasn't calculated.", "Fixed settings of the search for hops, unless a run says otherwise: BFGS relaxes the defect's forms to 0.015 eV/Å or for 150 steps, whichever comes first. A band starts with 5 to 9 images between its ends, and has springs of 1 eV/Å² and the improved tangent. FIRE moves it to 0.3 eV/Å or for 25 steps, and then, with its top image climbing and looser limits for the others, to 0.04 eV/Å or for 80 steps. A band that passes a resting place is split there. A top image that hasn't settled is then moved on its own, by BFGS. A hop is given up if its ends relax to other places, if over 0.12 eV/Å is left on its top image, or if an atom jumps over 2.2 Å between images. In a larger cell BFGS relaxes each form and saddle to 0.01 eV/Å or for 110 steps, with a saddle kept from moving along its band. Any band still running 120 minutes into the search is stopped, and so is any relaxation at 180 minutes.", "Fixed settings of DFT's correction of a hop: it takes up to 10 quasi-Newton steps, which start from the potential's force constants and move no atom over 0.2 Å. They end once the next is predicted to change the energy by under 0.02 eV, or 0.06 after the last that is allowed, and that change is added. A saddle whose first forces reach 0.15 eV/Å (rms) is also tested by a step off it.", "The values leave out spin–orbit coupling.", "The remaining notes are on the crystal's structure and ground state.", "The gap of an oxide of Zn, Cd, In or tetravalent Sn in r²SCAN is often half the real one."], "caution": "Some of these results are doubtful; see the notes after them.", "structure": {"cell": {"a": 4.131}, "sites": [["Ba", "1a", 0, 0, 0], ["Sn", "1b", 0.5, 0.5, 0.5], ["O", "3c", 0, 0.5, 0.5]], "relaxed_in": "r²SCAN", "starting_structure": "a measured one from the Crystallography Open Database"}, "values": {"barrier_eV": 0.91, "path_crosses_the_crystal": "in all three directions", "hops_calculated_in_DFT": [{"between": "two O sites", "length_Å": 2.92, "direction": "along ⟨110⟩", "saddle_above_the_lowest_form_eV": 0.91}], "neighbours_of_the_moving_ion": {"at_the_limiting_saddle": "1 Sn at 1.93 Å and 2 Ba at 2.50 Å", "nearest_other_atom_there": "O at 2.81 Å", "nearest_Sn_there_had_they_not_moved": "1.76 Å", "nearest_Sn_when_it_is_on_its_lattice_site": "2 at 2.07 Å"}, "size_correction_in_the_barrier_eV": -0.03, "by_the_learned_potential_alone": {"barrier_eV": 0.96, "energies_along_the_limiting_hop_without_size_correction_eV": [0.0, 0.22, 0.75, 0.99, 0.76, 0.23, 0.0], "limiting_hop_bows_by_Å": 0.2}}, "ground_state": {"method": "r²SCAN", "program": "dft", "energy_above_hull_meV_per_atom": 0, "magnetic_order": "none"}, "notes_on_the_results": {"notes": ["For the vacancy and the saddle, DFT's energy is that of a structure which the potential relaxed and DFT didn't, since DFT's forces on it were already small.", "On the potential's vacancy and saddle, r²SCAN found forces of 0.06 eV/Å (rms), so small that the energy to be gained by relaxing was only estimated.", "In the supercell the potential has 0.99 eV for the saddle that limits its own easiest path, and on the same structures, with no atom moved, a second potential, PET-OMat, has 0.99 eV.", "The search follows a limited number of forms and hops, and can miss a lower path. Of 3 candidate hops, 1 was followed to a saddle."]}, "run_times": {"this_property": ["The learned potential PET-MAD, relaxations and nudged elastic bands for a vacancy's hops (79 atoms, at least 1 path, minima and saddles relaxed again with 319 atoms): 2.4 min on 16 vCPUs (AMD EPYC).", "The learned potential PET-MAD, finite-difference Hessian to precondition DFT's steps, 2 runs (79 atoms): 84 to 90 s each on 4 vCPUs (AMD EPYC).", "r²SCAN single point, 2 runs (79 atoms, 1 k-point, charged cell): 71 to 72 s each on 4 vCPUs (Intel Xeon).", "Together these used 59 vCPU-minutes."]}}